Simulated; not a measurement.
{"formula": "Ca3MgCu2", "space_group": "C2/m", "property": "optical response and colour of a metal", "method": {"name": "r²SCAN", "program": "dft", "known_error": "In our tests on 21 metals, its reflectance near 633 nm missed the measured one by 4 percentage points in the median, but by 19 to 28 in copper, TiN and AuAl₂, and in an earlier test by 38 in VN."}, "notes": ["The spectrum is that of independent particles, without local fields or spin–orbit coupling. The free electrons' damping isn't calculated, but taken as 0.1 eV. The transitions between bands are smeared by 0.1 eV, and their lifetimes, which would smooth peaks and dips, are left out.", "A reflectance is a flat surface's at normal incidence, and the colour is that of its mirror reflection in daylight. They and ε are means over polarisations. The film is free-standing and has that mean ε, and the sunlight is AM1.5G. The sphere is far smaller than the wavelength, and a value for a range is a mean over photon energy.", "r²SCAN puts the filled d bands of Cu too high, so any transitions from them begin too low, in a true metal by some tenths of an eV.", "The lowest plasmon is taken as the first energy at which ε₁ rises through zero with an ε₂ under 2, or under 5 if that zero is sharp. The strongest peak of energy loss can lie far higher. Over 8 eV ε₁ often grazes zero, so the plasmon can be many eV wide, and another zero could have counted. Its energy hasn't been tested against measurement."], "structure": {"cell": {"a": 17.287, "b": 4.062, "c": 11.114, "beta": 120}, "sites": [["Ca", "4i", 0.0841, 0, 0.4002], ["Ca", "4i", 0.1016, 0, 0.9871], ["Ca", "4i", 0.3495, 0, 0.2658], ["Mg", "4i", 0.3068, 0, 0.7275], ["Cu", "4i", 0.2607, 0, 0.947], ["Cu", "4i", 0.2691, 0, 0.4589]], "relaxed_in": "r²SCAN", "starting_structure": "a calculated one from the Alexandria database"}, "values": {"unscreened_plasma_energy_of_free_electrons_eV": 3.6, "least_unscreened_plasma_energy_over_polarisations_eV": 3.27, "polarisation_of_plasmon_and_onset": "in the direction in which the crystal conducts best", "lowest_plasmon_eV": 9.75, "interband_onset_eV": null, "reflectance_percent": {"450 nm": 62, "550 nm": 70, "633 nm": 71, "650 nm": 72}, "permittivity_at_633_nm": {"ε1": -9.5, "ε2": 7.2}, "interband_ε2": {"0.5 eV": 104, "0.75 eV": 41, "1 eV": 22, "1.25 eV": 13, "1.5 eV": 11, "2 eV": 7.0, "3 eV": 3.2, "5 eV": 2.9}, "plasmonic_quality_−ε1/ε2_at_633_nm": 1.3, "colour_CIELAB": {"L*": 87, "a*": -3, "b*": 7, "C*": 7}, "sunlight_absorbed_by_an_opaque_piece_percent": 27, "daylight_through_a_10_nm_film_percent": 49, "width_of_hyperbolic_range_eV": 0.0, "absorption_of_a_small_sphere_in_water_um2_per_um3": {"400 to 700 nm": 48, "700 to 1350 nm": 5.3}, "mean_interband_ε2_from_800_to_2500_nm": 30}, "ground_state": {"method": "r²SCAN", "program": "dft", "energy_above_hull_meV_per_atom": 44, "magnetic_order": "none"}, "notes_on_the_results": {"notes": ["The free electrons' plasma energy is 3.60 eV (3.8 at 49° from a, 3.7 along b and 3.3 at 19° from c). The plasmon is given for light polarised in the direction in which the crystal conducts best. With the transitions between bands, the lowest plasmon lies at 9.75 eV, where that polarisation's ε₁ rises through zero and ε₂, with the free electrons' part, is 0.54.", "For light polarised in the direction in which the crystal conducts best, the ε₂ of the transitions between bands is already over 1 at 0.3 eV, the lowest energy that is looked at, so no onset is given. A clear window, in which it stays under 1 just above the plasmon, is looked for only where the plasmon lies under 5 eV.", "At 633 nm, by axis, ε is −12 + 6.7i along b, −9.8 + 6.3i at 7° from c and −6.9 + 8.7i nearly perpendicular to the bc plane. Depending on the polarisation, the reflectance runs from 61 to 77%, a contrast of 16 points.", "The absorption of a small sphere of it in water has no strong, clear peak between 0.5 and 5 eV, but rises to 98 μm² per μm³ by 5 eV. The sphere's plasmon needs ε₁ near −3.5 and a small ε₂."]}, "run_times": {"this_property": ["r²SCAN single point with independent-particle optics (12 atoms, 192 k-points, 202 bands, k·p interpolation between the k-points): 69 s on 16 vCPUs (AMD EPYC)."]}}